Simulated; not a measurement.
{"series": "Guests making the same hops into vacancies of amorphous W₂C, in which only the guest changes", "guest": "Bi", "host": "amorphous W₂C", "what": "One Bi atom on a site of W, hopping into a vacancy of that site's element beside it. A real glass needn't diffuse by vacancies, which can close up, above all when it's warm.", "method": "Plane-wave PAW DFT in our DFT code, in neutral cells at the host's own lattice, with a Gaussian smearing of 0.1 eV and no vibrational terms. r²SCAN relaxed the atoms to about 0.025 eV/Å, and ran climbing-image elastic bands to 0.06, at the one k-point (¼, ¼, ¼) and without the program's default test that a top has only one unstable direction. Its energies are single points with a search for lower electronic states, on a shifted 2×2×2 mesh, with a smooth cutoff centred on 510 eV, and are extrapolated to no smearing. PBEsol and RPBE have the same structures, scaled to the host's volume in that functional, with no relaxation or search of their own, so a very low barrier can come out negative. They start from r²SCAN's state, or for a foreign guest from V to Ni afresh, with a moment on it.", "search": "The learned potential PET-MAD-S 1.6 tried 24 random vacancies, each with up to three of its nearest like atoms. 24 stayed open at both ends of a hop with a barrier, and each took its easiest such hop. r²SCAN ran 12 of them for the host's own atom, and these are among those that it confirmed. So they aren't a fair sample of all its sites, and probably favour that atom over a guest. A guest starts from that atom's band. The potential also relaxed three bowed paths for it, and r²SCAN ran the lowest that went another way, if that was about as low. Other neighbours' hops, and the vacancy's way back round the guest, weren't tried.", "definitions": "The substitution energy is that of exchanging a host atom for the guest, with both elements as reservoirs. It and the binding count from any lower state to which the host relaxed once its atom was put back (host_settled_by_eV). A vacancy's formation energy is against its own element too. The binding is positive where the guest makes the vacancy cheaper to form. The barrier is the path's top over its start. The activation over the host's own atom is the guest's barrier, less that atom's on the same hop and less the binding. An element's reference is its crystal, relaxed in each functional: rhombohedral Bi; body-centred cubic W. A rate is (kT/h) exp(−barrier/kT), with that prefactor assumed, for a guest that is already at the start. It ignores the hop back, and so is no rate of diffusion. Neighbours lie within 0.45 Å of the sum of the two covalent radii. Charges and volumes are Bader's, and are null where the program warned of unstable basins at or beside the guest, and for Be, whose charges proved erratic. Moments are Hirshfeld's, and in a host that is otherwise no magnet a small one on the cell alone may be an artefact. atoms_near lists those within 3.6 Å of the guest, by their x, y and z from it in Å. band is at the one k-point, and gives each image's distance of the guest from its start in Å, and its energy in eV. Of the other bands, an unfinished one was usually stopped as too high, so its top is no saddle, and one to no well ends under 0.05 eV below its top. band's_warnings are the program's own codes. estimated_change_at_a_relaxed_volume_eV comes from the pressures and the bulk modulus, and isn't included in any value.", "lab_check": "This sort of host hasn't been checked. In metallic glasses, changes between guests in the main method's mean activation over the host's own atom missed those in measured activation energies of diffusion by 105% of their size.", "known_errors": "Sites differ, and one guest's barriers in one host scatter by a median 60% of their mean. A missed path leaves a barrier too high. Twice as many bowed paths from another seed moved 48 barriers by a mean of 0.000 eV (0.0% of their mean size). Going from the one k-point to the mesh moved 1309 barriers of voids and vacancies by a mean of 0.05 eV (5% of their mean size), and a 3×3×3 mesh then moved 16 voids' barriers by a mean of 0.02 eV (1% of their mean size). VASP's r²SCAN, on the same structures, differed from 23 barriers by a mean of 0.005 eV (0.5% of their mean size). The test of a top's order left 13 voids' barriers unchanged, 12 of them in metallic glasses. Three more, in trial cells of nitrides, gave no comparison, as the repeat found a lower start. No larger cell was tried.", "the_host": {"cells": "3 periodic cells with no surface, chosen from four or five for a low energy and no strong Bragg peak, though so small a cell can be partly ordered or demixed. Learned potentials quenched them from the melt (NEP89, under 1 GPa, at about 200 and 800 K/ps). The learned PET-MAD-S 1.6 annealed each briefly and kept whichever of 510 or more local disturbances, swaps of unlike atoms among them, lowered it, and r²SCAN relaxed it to about zero stress. Such a glass can still settle further, and a deposited film can be more porous, less pure or crystalline.", "atoms_in_a_cell": {"C": 36, "W": 72}, "in_r²SCAN_without_spin": {"density_g_cm3": 16.52, "one_cell's_rough_bulk_modulus_GPa": 310, "states_at_the_Fermi_level_per_eV_and_atom": 0.44, "mean_Bader_charges_e": {"C": -1.6, "W": 0.8}}}, "over_the_hops": {"on_W_sites": {"substitution_energy_eV": {"count": 4, "mean": {"r²SCAN": 3.47, "PBEsol": 3.34, "RPBE": 3.37}, "r²SCAN's_range": [2.69, 4.09], "r²SCAN's_standard_error": 0.3, "methods'_agreement_beyond_0.05_eV": {"on_each_member's_sign": {"agree": 4, "disagree": 0}, "on_each_pair's_order": {"agree": 6, "disagree": 0}}}, "activation_over_the_host's_own_atom_eV": {"count": 2, "mean": {"PBEsol": -1.35, "RPBE": -1.21}, "r²SCAN's_range": [-0.18], "r²SCAN's_standard_error": 0.98, "methods'_agreement_beyond_0.05_eV": {"on_each_member's_sign": {"agree": 2, "disagree": 0}, "on_each_pair's_order": {"agree": 1, "disagree": 0}}}}}, "hops": [{"hop": 1, "cell": 2, "between_sites_of": "W", "doubts": ["At the start, the guest lies over 1 Å from its place in the hop of the host's own atom."], "substitution_energy_eV": {"r²SCAN": 2.69, "PBEsol": 2.58, "RPBE": 2.54}, "barrier_of_the_host's_own_atom_eV": {"r²SCAN": 1.32, "PBEsol": 1.24, "RPBE": 1.26}, "vacancy's_formation_energy_with_no_guest_eV": {"r²SCAN": 1.78, "PBEsol": 2.27, "RPBE": 1.76}, "in_r²SCAN": {"with_no_vacancy": {"distance_from_the_site_Å": 1.0, "neighbours": {"C": {"count": 1, "shortest_Å": 2.63, "mean_Å": 2.63}, "W": {"count": 10, "shortest_Å": 2.79, "mean_Å": 3.12}}, "charge_e": 0.36, "volume_Å³": 20.1, "moment_μB": 0.0}, "at_the_start": {"neighbours": {"W": {"count": 7, "shortest_Å": 2.92, "mean_Å": 3.08}}, "charge_e": 0.37, "volume_Å³": 22.5, "moment_μB": 0.0, "atoms_near": "C -0.84 2.30 -1.19; C -1.17 -2.54 0.25; W -2.71 -1.07 -0.22; W -1.05 -1.78 2.11; W 1.17 2.63 -0.86; W 1.00 -2.84 0.20; W 0.92 -0.29 2.87; C 2.40 -1.01 -1.56; C 2.74 0.03 1.61; C 0.07 1.74 2.70; W 2.00 1.93 1.66; W -2.68 1.30 -1.60; C 0.26 -0.18 -3.44; W 2.11 0.79 -2.75; W 3.51 0.42 -0.45; W 1.10 -1.97 -2.80"}, "at_the_top": {"neighbours": {"W": {"count": 8, "shortest_Å": 2.91, "mean_Å": 3.09}}, "charge_e": 0.28, "volume_Å³": 22.8, "moment_μB": 0.0}, "moving_most_across_the_top": "C, 2.8 Å from the guest", "at_the_end": {"neighbours": {"W": {"count": 9, "shortest_Å": 2.83, "mean_Å": 3.17}}, "charge_e": 0.15, "volume_Å³": 24.2, "moment_μB": 0.0}, "jump_Å": 1.41, "neighbours_left_behind": 3, "other_atoms_that_moved_over_1_Å": ["C 1.4"], "band": [[0.0, 0.0], [0.1, 0.11], [0.3], [0.4, 0.16], [0.4, 0.08], [0.4, 0.02], [0.4, -0.06], [0.5, -0.13], [1.0, -0.19], [1.4, -0.34], [1.4]], "band's_warnings": ["neb_end_point"], "moved_with_spin": false, "rise_in_the_cell's_pressure_from_start_to_top_GPa": -1.35, "estimated_change_at_a_relaxed_volume_eV": {"barrier": 0.04}}, "notes_on_the_results": {"doubts": ["At the end, a host atom lies over 1 Å from its place in the hop of the host's own atom."]}}, {"hop": 2, "cell": 2, "between_sites_of": "W", "substitution_energy_eV": {"r²SCAN": 4.09, "PBEsol": 4.0, "RPBE": 3.99}, "activation_over_the_host's_own_atom_eV": {"r²SCAN": -0.18, "PBEsol": -0.4, "RPBE": -0.39}, "barrier_of_the_host's_own_atom_eV": {"r²SCAN": 1.02, "PBEsol": 0.95, "RPBE": 0.97}, "vacancy's_formation_energy_with_no_guest_eV": {"r²SCAN": -0.14, "PBEsol": 0.26, "RPBE": -0.09}, "in_r²SCAN": {"with_no_vacancy": {"distance_from_the_site_Å": 0.5, "neighbours": {"C": {"count": 1, "shortest_Å": 2.58, "mean_Å": 2.58}, "W": {"count": 10, "shortest_Å": 2.69, "mean_Å": 2.9}}, "charge_e": -0.12, "volume_Å³": 18.8, "moment_μB": 0.0}, "at_the_start": {"neighbours": {"C": {"count": 1, "shortest_Å": 2.57, "mean_Å": 2.57}, "W": {"count": 9, "shortest_Å": 2.68, "mean_Å": 2.97}}, "charge_e": 0.14, "volume_Å³": 20.3, "moment_μB": 0.0, "atoms_near": "C 2.49 0.64 -0.06; W 0.91 -0.85 2.37; C 0.69 -1.23 -2.33; C -2.43 -1.17 -0.58; W 1.75 0.66 -2.06; C -0.60 -2.24 1.61; W -0.62 2.53 -1.09; W -1.30 -0.48 -2.53; W -1.29 1.80 1.96; W -2.89 0.83 -0.43; W 1.73 2.53 0.61; W -1.24 -2.95 -0.33; W -2.51 -1.22 1.61; C -0.21 3.27 0.97"}, "at_the_top": {"neighbours": {"C": {"count": 3, "shortest_Å": 2.3, "mean_Å": 2.49}, "W": {"count": 7, "shortest_Å": 2.65, "mean_Å": 3.05}}, "charge_e": 0.62, "volume_Å³": 19.5, "moment_μB": 0.0, "atoms_near": "C 0.25 -0.24 -2.28; C 2.02 1.59 0.17; C -1.02 -1.28 1.99; W 0.39 0.39 2.59; W 1.27 1.68 -1.80; W -1.66 -2.23 -0.01; C -2.79 -0.24 -0.38; W -1.73 0.56 -2.36; W 0.62 -2.69 1.90; W -2.86 -0.30 1.77; W 2.13 -1.21 -2.41; W -0.64 -2.15 -2.80"}, "moving_most_across_the_top": "the guest", "at_the_end": {"neighbours": {"C": {"count": 2, "shortest_Å": 2.45, "mean_Å": 2.47}, "W": {"count": 9, "shortest_Å": 2.8, "mean_Å": 3.01}}, "charge_e": 0.24, "volume_Å³": 19.9, "moment_μB": 0.0}, "jump_Å": 2.24, "neighbours_left_behind": 6, "other_atoms_that_moved_over_1_Å": [], "band": [[0.0, 0.0], [0.3, 0.14], [0.6, 0.43], [1.1, 0.66], [1.5, 0.45], [1.9, -0.09], [2.1, -0.34], [2.2, -0.41]], "other_bands'_tops_eV": ["0.66"], "moved_with_spin": false, "rise_in_the_cell's_pressure_from_start_to_top_GPa": -0.43, "estimated_change_at_a_relaxed_volume_eV": {"barrier": 0.02}}}, {"hop": 3, "cell": 3, "between_sites_of": "W", "no_barrier": "From both sites the guest relaxed to within 1 Å of one place, so it makes no hop between them.", "no_binding": "The guest's places with and without the vacancy are 1.3 Å apart, so the difference between two sites might count as binding.", "substitution_energy_eV": {"r²SCAN": 3.36, "PBEsol": 3.1, "RPBE": 3.26}, "barrier_of_the_host's_own_atom_eV": {"r²SCAN": 0.36, "PBEsol": 0.34, "RPBE": 0.36}, "vacancy's_formation_energy_with_no_guest_eV": {"r²SCAN": 1.84, "PBEsol": 2.07, "RPBE": 1.82}, "in_r²SCAN": {"with_no_vacancy": {"distance_from_the_site_Å": 0.2, "neighbours": {"C": {"count": 2, "shortest_Å": 2.39, "mean_Å": 2.44}, "W": {"count": 10, "shortest_Å": 2.62, "mean_Å": 3.05}}, "charge_e": 0.32, "volume_Å³": 19.5, "moment_μB": 0.0}, "at_the_start": {"neighbours": {"W": {"count": 9, "shortest_Å": 3.0, "mean_Å": 3.17}}, "charge_e": 0.46, "volume_Å³": 21.7, "moment_μB": 0.0, "atoms_near": "C -1.74 2.00 0.65; C 2.26 0.96 1.47; C -0.02 -0.81 -2.79; W 2.33 -1.15 1.49; W -2.12 -1.93 1.10; W 2.92 0.95 -0.51; C 1.77 -2.59 -0.02; W -3.09 0.58 -0.25; W -1.26 0.97 -2.75; W -1.96 0.90 2.39; W -1.12 -2.36 -1.91; C -2.77 -1.48 -0.83; W -0.18 -1.05 3.08; W 1.28 2.67 -1.48; W 0.02 -3.48 0.74"}}}, {"hop": 4, "cell": 3, "between_sites_of": "W", "no_barrier": "From both sites the guest relaxed to within 1 Å of one place, so it makes no hop between them.", "no_binding": "The guest's places with and without the vacancy are 1.5 Å apart, so the difference between two sites might count as binding.", "doubts": ["At the start, the guest lies over 1 Å from its place in the hop of the host's own atom."], "substitution_energy_eV": {"r²SCAN": 3.74, "PBEsol": 3.67, "RPBE": 3.7}, "barrier_of_the_host's_own_atom_eV": {"r²SCAN": 0.66, "PBEsol": 0.6, "RPBE": 0.65}, "vacancy's_formation_energy_with_no_guest_eV": {"r²SCAN": 0.94, "PBEsol": 1.28, "RPBE": 0.91}, "in_r²SCAN": {"with_no_vacancy": {"distance_from_the_site_Å": 0.2, "neighbours": {"C": {"count": 2, "shortest_Å": 2.57, "mean_Å": 2.57}, "W": {"count": 11, "shortest_Å": 2.68, "mean_Å": 3.07}}, "charge_e": 0.32, "volume_Å³": 19.0, "moment_μB": 0.0}, "at_the_start": {"neighbours": {"C": {"count": 2, "shortest_Å": 2.38, "mean_Å": 2.5}, "W": {"count": 8, "shortest_Å": 2.76, "mean_Å": 3.1}}, "charge_e": 0.42, "volume_Å³": 21.5, "moment_μB": 0.0, "atoms_near": "C -0.15 -1.10 2.11; C -1.59 0.75 -1.94; W 1.23 2.45 0.34; W 0.43 -2.71 -0.88; C 1.75 1.73 -1.58; W -2.68 -0.79 -0.88; W 0.75 0.53 2.96; C -1.69 -2.58 -0.36; W -0.80 -0.85 -3.00; W -1.48 2.33 1.67; W -1.89 -2.07 1.74; W -0.08 2.15 -2.60; C 0.56 2.50 2.33; C 3.49 -0.70 -0.20; W 1.58 -2.17 2.35"}}}], "run_times": ["r²SCAN relaxations and elastic bands in our DFT code, for a hop into a vacancy, 4 runs (107 atoms): 27 to 54 s each on one H200.", "searches for lower electronic states, and single points in r²SCAN, PBEsol and RPBE, in our DFT code, 7 runs (107 to 108 atoms): 27 to 97 s each on one H200.", "a search for paths on the learned potential PET-MAD-S 1.6, 4 runs (107 atoms): 82 to 620 s each on 4 vCPUs (AMD EPYC, Intel Xeon).", "r²SCAN relaxations and elastic bands in our DFT code, for a hop into a vacancy, 4 runs (107 atoms): 15 to 58 s each on one H100.", "searches for lower electronic states, and single points in r²SCAN, PBEsol and RPBE, in our DFT code, 8 runs (107 to 108 atoms): 30 to 83 s each on one H100.", "r²SCAN relaxations in our DFT code, of a guest on the host's site, 4 runs (108 atoms): 149 to 193 s each on 8 vCPUs (AMD EPYC 9755).", "r²SCAN relaxation of an element's crystal in our DFT code, 2 runs (1 to 2 atoms): 9 to 18 s each on 8 vCPUs (AMD EPYC).", "PBEsol relaxation of an element's crystal in our DFT code, 2 runs (1 to 2 atoms): 7 to 12 s each on 8 vCPUs (AMD EPYC).", "RPBE relaxation of an element's crystal in our DFT code, 2 runs (1 to 2 atoms): 8 to 13 s each on 8 vCPUs (AMD EPYC)."]}